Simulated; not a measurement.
{"formula": "Zr2Ni7", "space_group": "C2/m", "property": "relaxed structure and formation energy", "method": {"name": "r²SCAN", "program": "dft", "known_error": "On alloys and other crystals with few anions or none in our tests, it missed measured formation enthalpies by 0.05 eV per atom and volumes by 1.5% on average. Its competing phases and elements may have used one too. Put on one zero, their energies agreed within 0.13 meV per atom in nine of ten, but about one magnetic run in fifty ended in another state."}, "notes": ["A learned potential took the relaxation's first steps, and DFT finished it. No distortion of lower symmetry was looked for, except any that an order of spins or orbitals brings, so the crystal may be unstable against one.", "The hull is built from a list of measured and predicted phases of these elements, in the same method. Most of those were relaxed by a learned potential and then loosely by DFT, which in a few left the potential's cell as it was.", "In our tests the cohesive energies of 22 transition metals missed by 0.4 eV per atom on average, and a compound carries its elements' errors in proportion.", "The states at the Fermi level are averaged over about 0.1 eV.", "A label such as Ni1 counts that element's sites, in the structure's order.", "The formation energy is relative to ω-Zr (lower in r²SCAN than its usual form) and ferromagnetic fcc Ni.", "Our list of phases has no other structure of this formula, so none was compared.", "The relaxed crystal is itself among the listed phases, one from the Materials Project."], "structure": {"cell": {"a": 4.648, "b": 8.157, "c": 6.24, "beta": 106.02}, "sites": [["Zr", "4i", 0.1083, 0, 0.2723], ["Ni", "2b", 0, 0.5, 0], ["Ni", "4e", 0.25, 0.25, 0], ["Ni", "8j", 0.1268, 0.3337, 0.3434]], "relaxed_in": "r²SCAN", "before_relaxation": {"source": "a calculated one from the Materials Project", "space_group": "C2/m", "cell": {"a": 4.63, "b": 8.109, "c": 11.999, "beta": 95.74}, "sites": [["Zr", "4i", 0.2144, 0, 0.1142], ["Zr", "4i", 0.2697, 0, 0.3864], ["Ni", "4i", 0.2599, 0, 0.751], ["Ni", "8j", 0.0137, 0.2513, 0.749], ["Ni", "8j", 0.1969, 0.3329, 0.0781], ["Ni", "8j", 0.214, 0.1644, 0.578]]}}, "values": {"formation_energy_eV_per_atom": -0.402, "energy_above_hull_meV_per_atom": 0, "cohesive_energy_eV_per_atom": 5.29, "band_gap_eV": 0.0, "states_at_fermi_level_per_eV_per_atom": 0.79, "unenhanced_sommerfeld_coefficient_mJ_per_K2_per_mol_of_atoms": 1.86, "density_g_per_cm3": 8.67, "volume_Å3_per_atom": 12.63, "magnetic_order": "none", "dimensions_of_bonding": 3, "is_polar": false, "nearest_neighbours_Å": {"Ni–Ni": 2.32, "Zr–Ni": 2.69}, "neighbours": {"Zr": "14 Ni at 2.69 to 2.87 Å and 2 Zr at 3.27 Å", "Ni1": "8 Ni (4 at 2.35 and 4 at 2.47 Å) and 4 Zr (2 at 2.81 and 2 at 2.87 Å) [icosahedron]", "Ni2": "8 Ni (2 at 2.32, 2 at 2.35 and 4 at 2.46 Å) and 4 Zr (2 at 2.85 and 2 at 2.87 Å) [icosahedron]", "Ni3": "8 Ni at 2.40 to 2.71 Å and 4 Zr (1 at 2.69, 1 at 2.73 and 2 at 2.76 Å)"}, "lowest_mixture_of_other_formulas": [{"formula": "ZrNi4", "space_group": "C2/m", "share_of_atoms": 0.556, "formation_energy_eV_per_atom": -0.36, "structure_is_by_analogy": true}, {"formula": "ZrNi3", "space_group": "P6_3/mmc", "share_of_atoms": 0.444, "formation_energy_eV_per_atom": -0.441, "structure_is_from": "the Materials Project"}], "energy_above_that_mixture_meV_per_atom": -6}, "measured": ["Measured: formation enthalpy -413.4 kJ/mol (powder, calorimetry).", "Measured: formation enthalpy -365.4 kJ/mol (298 K, direct synthesis calorimetry).", "Measured: volume 12.76 Å³/atom (diffraction)."], "notes_on_the_results": {"notes": ["The crystal's relaxation began in space group C2/m with 18 atoms in the primitive cell, and ended within 0.03 Å of a smaller cell in that group.", "No lower state came from starting with parallel or opposed spins."]}, "run_times": {"relaxation_and_ground_state": ["The learned potential PET-OMat, first guess at the structure, which DFT may not use (18 atoms): 16 s on 4 vCPUs (AMD EPYC).", "r²SCAN single point, 3 runs: from 14 s (9 atoms, 486 k-points, light settings) to 28 s (18 atoms, 50 k-points, spin-polarised) on 4 vCPUs (AMD EPYC), summing to 66 s.", "r²SCAN single point, 22 runs: from 11 s (18 atoms, 243 k-points, light settings) to 83 s (18 atoms, 243 k-points, spin-polarised, light settings) on 16 vCPUs, summing to 11 min.", "r²SCAN relaxation, 3 runs: from 14 s (9 atoms, 384 k-points, 4 steps) to 59 s (18 atoms, 384 k-points, 4 steps) on 16 vCPUs (AMD EPYC), summing to 1.7 min.", "r²SCAN single point with band energies (9 atoms, 486 k-points, bands at 509 k-points): 19 s on 16 vCPUs (AMD EPYC).", "Together these used 3.7 vCPU-hours."]}}